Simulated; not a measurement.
{"formula": "Ca3Zn4Ge2", "space_group": "C2/m", "property": "plasma frequency and Fermi velocity", "method": {"name": "r²SCAN", "program": "The DFT code and BoltzTraP2 26.3.1", "known_error": "In our tests on 28 metals, its plasma frequencies missed the measured ones by 13% in the median and were mostly too high, most of all in the magnets Fe and FeSn, at 1.7 and 2.6 times the measured."}, "notes": ["BoltzTraP2 interpolated the bands from 845 irreducible k-points. The sums over the Fermi surface are at 300 K, without spin–orbit coupling. The plasma frequency is Drude's, unscreened. All electrons are taken to have one mean free path λ, which isn't calculated. Correlations that make electrons heavier are left out."], "values": {"plasma_frequency_eV": 3.68, "rms_fermi_velocity_1e5_m_per_s": 6.25, "resistivity_times_mean_free_path_1e-16_ohm_m2": 24.0, "lowest_plasma_frequency_eV": 2.89, "highest_plasma_frequency_eV": 4.25, "resistivity_times_mean_free_path_along_best_axis_1e-16_ohm_m2": 17.5, "resistivity_times_mean_free_path_along_worst_axis_1e-16_ohm_m2": 42.6}, "structure": {"cell": {"a": 10.932, "b": 4.295, "c": 8.538, "beta": 106.7}, "sites": [["Ca", "2a", 0, 0, 0], ["Ca", "4i", 0.3293, 0, 0.3394], ["Zn", "4i", 0.0482, 0, 0.3847], ["Zn", "4i", 0.2778, 0, 0.9428], ["Ge", "4i", 0.3929, 0, 0.7279]], "relaxed_in": "r²SCAN", "starting_structure": "a calculated one from the Alexandria database"}, "ground_state": {"method": "r²SCAN", "program": "dft", "energy_above_hull_meV_per_atom": 20, "magnetic_order": "none"}, "notes_on_the_results": {"notes": ["The plasma frequency is 4.25 eV at 4° from a, 3.77 along b and 2.89 at 4° from the normal to the ab plane, with a root mean square of 3.68. On their own k-mesh, these sums have 0.28 states per eV and atom at the Fermi level.", "The resistivity times λ is 17.5 × 10⁻¹⁶ Ω m² at 5° from the normal to the bc plane, 22.4 along b and 42.6 at 5° from c, with a harmonic mean of 24.0."]}, "run_times": {"this_property": ["r²SCAN single point with band energies, 5 runs (9 atoms, 240 k-points): from 13 s (bands at 128 k-points) to 19 s (bands at 320 k-points) on 16 vCPUs (AMD EPYC), summing to 86 s.", "BoltzTraP2, band interpolation and Boltzmann transport, 3 runs (9 atoms, 4 bands): from 6 s (128 irreducible k-points) to 7 s (845 irreducible k-points) on 4 vCPUs (AMD EPYC), summing to 20 s.", "Together these used 24 vCPU-minutes."]}}